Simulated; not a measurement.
{"formula": "CuZn2GaSe4", "space_group": "I-42m", "property": "surface energy and band edges", "of": {"face": "(1 1 0)", "terminations": ["Zn2Se2, with CuGaSe2 at 1.99 Å beneath it as cut", "CuGaSe2, with Zn2Se2 at 1.99 Å beneath it as cut"]}, "method": {"name": "r²SCAN on a slab, with HSE06 for the band edges that are marked so", "program": "dft", "known_error": "In our tests on ten faces, ionisation energies were on average 0.4 eV off in HSE06 and 0.8 in r²SCAN, and up to 1.1 and 1.7 too low (MgO), and seven faces' affinities 0.3 and 0.4 eV off on average, and up to 0.9 and 1.2; the surface energy is untested."}, "notes": ["The cut breaks 4.5 Zn–Se (2.45 Å), 2.2 Cu–Se (2.42 Å) and 2.2 Ga–Se (2.43 Å) bonds per nm², for the two new faces together.", "The slab's two sides differ, so its energy and stress are their means, and any pair of numbers is in the order of the terminations.", "The slab is bare and stoichiometric. A learned potential (PET-OMat) chose its cut and starting positions, from which r²SCAN relaxed it, with its middle held. A reconstruction may have been missed.", "The remaining notes are on the crystal's structure and ground state.", "r²SCAN puts Cu's and Ag's filled d levels too high, so such a compound's gap is typically 0.6 to 1.1 eV too narrow, and can close."], "structure": {"cell": {"a": 5.641, "c": 11.197}, "sites": [["Cu", "2a", 0, 0, 0], ["Zn", "4d", 0, 0.5, 0.25], ["Ga", "2b", 0, 0, 0.5], ["Se", "8i", 0.2492, 0.2492, 0.1226]], "relaxed_in": "r²SCAN", "starting_structure": "a calculated one from the Materials Project", "slab": {"atoms": 40, "thickness_A": 19.9, "surface_cell": {"a": 6.87, "b": 6.87, "gamma": 109.1}}}, "values": {"mean_surface_energy_J_per_m2": 0.43, "ionisation_energy_eV": [5.36, 5.29], "electron_affinity_eV": [4.32, 4.25], "ionisation_energy_hse06_eV": [5.92, 5.82], "electron_affinity_hse06_eV": [4.12, 4.02], "mean_tensile_surface_stress_averaged_over_directions_N_per_m": 0.4, "outer_atoms_move_out_from_slab_middle_A": [{"Se": {"least": 0.02, "greatest": 0.35}, "Zn": -0.51}, {"Cu": -0.53, "Ga": -0.5, "Se": 0.16}]}, "ground_state": {"method": "r²SCAN", "program": "dft", "energy_above_hull_meV_per_atom": 4, "magnetic_order": "none"}, "run_times": {"this_property": ["The learned potential PET-OMat, first guess at the structure, which DFT may not use (8 atoms): 10 s on 4 vCPUs (AMD EPYC).", "The learned potential PET-OMat, screening and relaxations of candidate slabs, 3 runs (at most 128 atoms): from 37 s (1 face) to 2.5 min (13 faces) on 16 vCPUs, summing to 4.6 min.", "r²SCAN single point, 4 runs (cell with vacuum): from 21 s (40 atoms, 9 k-points) to 56 s (64 atoms, 8 k-points) on 16 vCPUs (AMD EPYC), summing to 2.5 min.", "r²SCAN single point, 9 runs: from 11 s (8 atoms, 63 k-points) to 64 s (32 atoms, 16 k-points, cell with vacuum) on 4 vCPUs (AMD EPYC), summing to 4.9 min.", "r²SCAN relaxation in a fixed cell, 6 runs (cell with vacuum): from 16 s (32 atoms, 9 k-points, 2 steps) to 85 s (64 atoms, 6 k-points, 4 steps) on 16 vCPUs (AMD EPYC), summing to 3.8 min.", "r²SCAN single point with band energies, 3 runs (cell with vacuum): from 38 s (32 atoms, 16 k-points, bands at 28 k-points) to 2.8 min (64 atoms, 8 k-points, bands at 18 k-points) on 16 vCPUs (AMD EPYC), summing to 4.2 min.", "r²SCAN single point with band energies (8 atoms, 75 k-points, bands at 1 k-point): 9 s on 4 vCPUs (AMD EPYC).", "HSE06 single point (8 atoms, 75 k-points): 19 s on 16 vCPUs (AMD EPYC).", "HSE06 single point, 3 runs (cell with vacuum): from 3.4 min (24 atoms, 4 k-points) to 93 min (48 atoms, 3 k-points) on 16 vCPUs (AMD EPYC), summing to 1.7 h.", "Together these used 31 vCPU-hours.", "These runs were for 3 cuts of its faces together."]}}